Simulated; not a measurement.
{"formula": "MgNi2Pt9", "space_group": "P4/mmm", "property": "orbital make-up of the electronic states", "method": {"name": "r²SCAN, with Löwdin's projections of the states", "program": "our DFT code", "known_error": "In our tests on 61 crystals, our DFT code and VASP agreed within 0.05 eV on a centre and 1 point on a share nine times in ten, but another choice of orbitals often changes a share by 10 to 60% of itself, and typically moves a centre by 0.1 eV, or by 0.3 for an early metal's d and 0.7 for a metal's p."}, "notes": ["Our DFT code projects the states on free atoms' orbitals, made orthogonal by Löwdin's method, and our own script averages over energy, so counts and shares are approximate.", "A shell's centre is the mean energy of the middle 80% of its filled states, over all its element's atoms, and its marks are the means around their 10% and 90% points. Its count includes its share of the bonds, so a formally empty shell has one too.", "Energies are from the Fermi level, and states are counted down to −12 eV. A shell may have gaps between its marks, so its centre is a mean and needn't be a level. Weight in a distant band can pull a mark far out, and the centre too.", "Densities of states are of both spins, and are converged to about 5%, except beside narrow peaks and in dips. Those at the Fermi level are averaged over about 0.1 eV, so beside a steep edge they take in its tail.", "The rest of the states lies in shells that aren't named, such as most elements' outer s, or in no orbital, as between the atoms. Most metals' empty p shells aren't projected on, so their neighbours' counts and shares take in part of that weight.", "These states are calculated without spin–orbit coupling, which would split Pt 5d.", "The remaining notes are on the crystal's structure and ground state.", "r²SCAN can give a metal moments that are too large, or that the real one lacks, and can choose the wrong order."], "values": {"filled_shells": {"Ni 3d": {"electrons_per_atom": 8.7, "centre_eV": -1.92, "lower_mark_eV": -4.1, "upper_mark_eV": -0.4}, "Pt 5d": {"electrons_per_atom": 9.0, "centre_eV": -3.55, "lower_mark_eV": -6.0, "upper_mark_eV": -1.0}}, "states_at_the_fermi_level_per_eV_per_atom": 1.04, "mean_states_per_eV_per_atom_in_ranges_from_the_fermi_level": {"−1.5 to 0 eV": 1.26, "−0.3 to 0 eV": 1.03, "0 to 0.3 eV": 1.04, "0 to 1.5 eV": 0.54}, "shares_at_the_fermi_level_percent": {"Pt 5d": 65, "Ni 3d": 27, "the rest": 8}, "states_at_the_fermi_level_per_eV_per_atom_of_its_element": {"Ni 3d": 1.69, "Pt 5d": 0.91}}, "structure": {"cell": {"a": 3.871, "c": 11.658}, "sites": [["Mg", "1a", 0, 0, 0], ["Ni", "2g", 0, 0, 0.3381], ["Pt", "1c", 0.5, 0.5, 0], ["Pt", "2e", 0, 0.5, 0.5], ["Pt", "2h", 0.5, 0.5, 0.3349], ["Pt", "4i", 0, 0.5, 0.1717]], "relaxed_in": "r²SCAN", "starting_structure": "a calculated one from the Alexandria database"}, "ground_state": {"method": "r²SCAN", "program": "our DFT code", "energy_above_hull_meV_per_atom": 13, "magnetic_order": "antiferromagnetic"}, "notes_on_the_results": {"notes": ["Within 1.5 eV of the Fermi level the density of states, per eV and atom and averaged over about 0.1 eV, is highest (1.55) at −1.15 eV. Within 1.5 eV of the Fermi level it is lowest (0.14) at the upper end of that range."]}, "run_times": {"this_property": ["Our DFT code, r²SCAN single point with density of states (24 atoms, 7×7×7 k-mesh, 13×13×13 k-mesh for the density of states, spin-polarised): 2.6 min on 16 vCPUs (AMD EPYC)."]}}